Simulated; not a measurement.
{"formula": "CsLaS2", "space_group": "R-3m", "property": "spin–orbit splittings at the band edges", "method": {"name": "r²SCAN with spin–orbit coupling", "program": "dft", "known_error": "In our tests on 11 semiconductors with no atom heavier than tellurium, r²SCAN's split-off energies were typically 5% under the measured ones (in Carrier and Wei, arXiv:cond-mat/0403409), while its gaps are usually too narrow, and its spin splittings have had only one test against measurement (Sakano et al., arXiv:1205.3005)."}, "notes": ["The bands, and so the gap, were made self-consistent with spin–orbit coupling, with no atom moved.", "The crystal has an inversion, which with time reversal keeps every level twofold, so no band's spins are split.", "Coordinates of k are in the reciprocal axes of the conventional cell.", "The remaining notes are on the crystal's structure and ground state.", "The gap in r²SCAN+rVV10 is typically 20 to 30% too narrow, by our tests."], "values": {"r²SCAN_gap_without_the_coupling_eV": 2.82, "r²SCAN_gap_with_the_coupling_eV": 2.77, "valence_top_at": "Γ", "conduction_bottom_at": "zone-boundary point k = (0, 0.5, 1)", "valence_split_off_energy_eV": 0.12, "valence_spin_splitting_meV": 0, "valence_spin_splitting_coefficient_α_eV_Å": 0, "conduction_spin_splitting_meV": 0, "conduction_spin_splitting_coefficient_α_eV_Å": 0}, "structure": {"cell": {"a": 4.31, "c": 24.087}, "sites": [["Cs", "3a", 0, 0, 0], ["La", "3b", 0, 0, 0.5], ["S", "6c", 0, 0, 0.2298]], "relaxed_in": "r²SCAN+rVV10", "starting_structure": "a calculated one from the Materials Project"}, "ground_state": {"method": "r²SCAN+rVV10", "program": "dft", "energy_above_hull_meV_per_atom": 0, "magnetic_order": "none"}, "notes_on_the_results": {"notes": ["Without the coupling, the valence edge at Γ has three levels within 105 meV. With it, the second pair of levels there lies 57 meV lower than the first, and the third 180 meV lower. That fits one threefold level which the crystal field has split, with a split-off energy of 119 meV, though the levels' orbitals weren't examined.", "Without the coupling, the conduction edge isn't a threefold level that lies clear of the other bands, so it gets no split-off energy."]}, "run_times": {"this_property": ["r²SCAN single point, 2 runs (4 atoms): 6 s (81 k-points) and 7 s (338 k-points) on 4 vCPUs (AMD EPYC).", "r²SCAN single point with band energies, 3 runs (4 atoms, 81 k-points): from 5 s (bands at 15 k-points) to 8 s (bands at 51 k-points) on 4 vCPUs (AMD EPYC), summing to 20 s.", "r²SCAN+SOC single point with band energies (4 atoms, 81 k-points, with a search for the band edges over many further k-points): 7 s on 16 vCPUs (AMD EPYC).", "Together these used 4.1 vCPU-minutes."]}}